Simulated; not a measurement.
{"material": "amorphous SiO₂/largely crystalline HfO₂ with an oxide layer of 75% In and 25% Ta", "family": "dipole layers between amorphous silica and largely crystalline hafnia", "design": {"dopant": "Ta", "codopant": "In", "share": 75}, "added_cations_1e14_per_cm2": {"In": 5.44, "Ta": 1.81}, "method": "Learned potentials made this structure. NEP89 quenched the two films, and PET-MAD relaxed them, and then, with every mass set to 25 u, melted the middle of the stack at 5000 K, held it at 3200 K for 4.5 ps, cooled it to 1400 K in 9 ps and then to 100 K, and relaxed it. r²SCAN at 500 eV (PAW, Γ point, dipole correction) then relaxed it for up to 12 steps, towards 0.12 eV/Å. Atoms tagged 0 stayed where the potentials put them, and those tagged 2 moved as one body. The undoped stacks' and crystalline oxides' values were calculated beforehand in the DFT code, with the same PAW files. A threshold shift is the vacuum step of a blank, which is the same stack with a layer of HfO₂, less this stack's.", "check_against_measurements": "This method missed its check: for six elements, differences between mean shifts were 0.32 V off, where 0.25 was allowed and predicting no change gives 0.44. That supports a large change's direction, and not its size. The other quantities are unchecked. No measured shift was compared for In.", "limits": "There is no silicon channel, gate metal or fixed charge, and the layer was put at the interface by hand. The potentials have no explicit long-range electrostatics. PET-MAD's energies favour large dipoles more than r²SCAN's do, so it probably exaggerates differences between layers. The slab's free faces can set its gap. The melt's height is fixed by an assumed volume for each oxide, which the added thickness mostly repeats.", "note": "This is one small glass. Its step scatters from glass to glass by 0.6 to 1.2 V, depending on the layer, so only the mean of many is a prediction. A state's shares are as the DFT code divides it among the atoms, and another division would give other shares.", "zero_of_the_shifts": "The blank only adds HfO₂ to HfO₂, which should shift nothing, yet its vacuum step lies 0.26 ± 0.05 V from that of the stack with no layer, for an unknown cause. So the zero of these shifts is unsure by about that much, and those from the blank were mostly more negative than the measured ones. This layer's mean shift is negative from the blank and positive from the stack with no layer, so the calculation doesn't show which way it moves a threshold.", "threshold_shift_of_all_cells_V": {"mean": -0.159, "standard_error": 0.066, "cells": 127, "mean_from_the_stack_with_no_layer": 0.106}, "r2SCAN": {"vacuum_step_hafnia_less_silica_eV": -2.492, "slab_gap_eV": 3.13, "highest_filled_state_shares": {"O": 0.96, "Si": 0.03, "Hf": 0.0, "In": 0.01, "Ta": 0.0}, "lowest_empty_state_shares": {"O": 0.54, "Si": 0.03, "Hf": 0.05, "In": 0.34, "Ta": 0.04}, "threshold_shift_V": 0.634, "largest_force_left_eV_per_angstrom": 0.075, "dopants": {"In": {"effective_coordination_number": 4.42, "oxygen_bond_angstrom": 2.087, "share_of_its_oxygens_on_Si": 0.38, "share_of_its_oxygens_on_Hf": 0.5}, "Ta": {"effective_coordination_number": 4.67, "oxygen_bond_angstrom": 1.907, "share_of_its_oxygens_on_Si": 0.4, "share_of_its_oxygens_on_Hf": 0.4}}, "Si_O_Si_bridges": 42, "oxygens_on_one_Si": 12, "O_O_bonds": 0}, "structure_from_the_learned_potentials": {"cell_angstrom": [10.5, 10.5, 29.0], "elements": "O O Si O Si O O O O O Si Si O O O O O O O Si O O Si O O O O O Si O O O O Si O Si O Si O O Si O O O Si O O O Si O Si Si Si Si Si O O O O O O O O O Si Si Si Si O Si O Si Hf O O O Hf Hf O O O O O O Hf Hf O O O O O O O O O O O O O O O Hf Hf O O Hf Hf O O Hf Hf O O O Hf O O Hf Hf Hf O Hf O O O O O Hf O O Hf Hf O Hf O O O O Hf Hf O O Hf Hf O In O O O In In O O O O O O O In Ta O Ta In O O In", "tags": "0001001101111000001110110011010100000101011001001011111111001111100000001122122121212221211112212222221121111222212211221121211222112111121211121111111111111111111111", "positions_angstrom": [[3.497, 2.172, 6.128], [4.709, 10.22, 8.455], [0.591, 2.062, 8.49], [7.415, 2.548, 8.91], [2.102, 1.363, 6.138], [1.678, 7.81, 5.03], [0.537, 2.035, 10.133], [5.131, 5.163, 12.824], [9.574, 1.588, 8.146], [3.309, 0.696, 13.447], [7.177, 3.998, 9.473], [9.526, 5.192, 11.127], [6.685, 6.459, 11.138], [1.025, 2.388, 5.473], [9.637, 4.157, 6.221], [4.038, 8.484, 5.682], [7.383, 0.137, 8.097], [5.687, 0.768, 6.288], [2.078, 5.29, 13.54], [5.458, 5.426, 11.258], [9.725, 6.625, 10.451], [10.448, 8.305, 8.763], [4.763, 1.024, 9.523], [8.644, 4.385, 10.04], [1.365, 6.654, 7.411], [8.922, 6.267, 7.842], [7.788, 8.046, 9.389], [2.421, 7.869, 9.673], [2.509, 8.99, 5.788], [6.647, 0.519, 13.936], [2.26, 10.498, 5.263], [3.574, 1.204, 10.677], [4.19, 7.248, 8.059], [8.236, 1.189, 8.965], [9.948, 6.637, 5.495], [6.011, 10.142, 7.429], [7.526, 5.428, 5.801], [3.99, 7.405, 9.646], [5.747, 3.474, 6.203], [4.821, 2.559, 12.584], [4.978, 2.168, 6.742], [6.051, 4.05, 10.64], [1.198, 5.376, 16.51], [4.911, 2.234, 8.386], [9.001, 5.64, 6.35], [7.287, 8.901, 11.849], [5.216, 6.1, 6.163], [1.629, 1.094, 7.687], [5.14, 3.756, 13.624], [0.963, 3.523, 7.85], [3.442, 1.774, 12.22], [9.195, 7.309, 9.073], [10.001, 1.504, 11.299], [3.311, 0.416, 15.079], [6.755, 8.011, 10.667], [4.162, 5.992, 10.457], [4.228, 6.51, 16.401], [4.271, 3.79, 14.949], [6.573, 4.87, 8.256], [2.074, 9.091, 7.341], [8.726, 5.189, 12.555], [8.789, 0.681, 10.449], [8.963, 2.456, 12.19], [3.599, 9.358, 15.345], [1.313, 4.087, 12.849], [6.244, 4.941, 6.649], [4.938, 7.596, 6.691], [1.471, 7.997, 8.336], [6.199, 8.6, 6.963], [1.042, 6.544, 5.812], [1.518, 5.007, 5.528], [0.704, 3.779, 6.248], [9.703, 9.153, 19.868], [4.655, 5.05, 20.357], [6.343, 6.505, 22.155], [9.843, 3.982, 21.965], [6.41, 3.952, 19.836], [8.092, 5.389, 22.447], [8.088, 9.268, 23.901], [8.044, 10.457, 20.239], [6.342, 3.98, 21.963], [10.224, 7.411, 19.167], [2.842, 6.504, 22.156], [2.74, 2.448, 18.14], [4.592, 5.39, 22.447], [1.091, 0.142, 22.433], [8.095, 6.83, 23.967], [10.117, 2.475, 17.867], [9.841, 1.261, 22.147], [6.533, 5.291, 18.365], [7.911, 7.963, 19.911], [0.239, 3.426, 13.985], [8.195, 5.155, 20.33], [4.59, 9.269, 23.904], [4.592, 6.829, 23.97], [1.072, 5.07, 20.208], [6.339, 9.233, 21.951], [4.59, 4.016, 23.916], [9.842, 6.507, 22.145], [4.59, 1.574, 23.961], [9.842, 9.236, 21.949], [6.343, 7.979, 23.537], [6.805, 1.668, 15.444], [4.556, 10.427, 20.347], [2.842, 9.23, 21.95], [8.173, 6.539, 18.538], [9.855, 3.743, 19.814], [2.951, 10.482, 18.278], [9.834, 10.476, 18.331], [1.091, 5.39, 22.446], [9.842, 7.977, 23.532], [1.093, 4.016, 23.918], [1.091, 1.573, 23.964], [6.172, 0.085, 18.459], [2.842, 7.979, 23.538], [2.841, 1.256, 22.145], [8.847, 2.101, 15.052], [4.553, 1.325, 18.066], [9.842, 2.723, 23.545], [6.341, 2.722, 23.543], [8.764, 4.827, 15.269], [1.173, 1.156, 18.528], [8.09, 4.015, 23.919], [8.087, 2.65, 19.725], [2.84, 3.98, 21.962], [2.348, 7.732, 18.606], [1.098, 10.179, 20.204], [4.59, 0.14, 22.431], [1.087, 6.828, 23.967], [6.341, 1.257, 22.149], [7.997, 1.065, 18.429], [2.953, 3.706, 19.805], [8.091, 1.574, 23.965], [2.98, 9.161, 19.836], [6.145, 7.94, 17.923], [4.574, 7.88, 20.022], [9.694, 5.065, 18.236], [1.09, 9.268, 23.903], [1.178, 6.168, 18.424], [8.091, 0.143, 22.432], [4.818, 2.667, 19.573], [8.809, 7.643, 16.947], [6.182, 9.081, 19.793], [2.842, 2.722, 23.541], [2.965, 5.098, 18.435], [4.625, 6.407, 18.492], [6.877, 8.28, 14.872], [2.245, 2.854, 12.352], [6.59, 2.301, 17.433], [7.095, 0.38, 12.012], [10.198, 3.95, 16.391], [4.574, 1.175, 15.96], [7.785, 0.109, 16.497], [1.811, 0.919, 15.612], [9.75, 9.533, 14.697], [6.711, 3.365, 14.099], [5.186, 8.341, 10.249], [0.274, 0.61, 12.361], [5.158, 8.258, 15.98], [8.658, 3.748, 13.766], [6.102, 0.908, 10.38], [8.351, 8.963, 15.722], [2.95, 5.31, 15.375], [1.054, 2.481, 20.043], [0.46, 4.548, 11.532], [0.13, 0.915, 14.362]]}, "structure_after_r2SCAN": {"cell_angstrom": [10.5, 10.5, 29.0], "elements": "O O Si O Si O O O O O Si Si O O O O O O O Si O O Si O O O O O Si O O O O Si O Si O Si O O Si O O O Si O O O Si O Si Si Si Si Si O O O O O O O O O Si Si Si Si O Si O Si Hf O O O Hf Hf O O O O O O Hf Hf O O O O O O O O O O O O O O O Hf Hf O O Hf Hf O O Hf Hf O O O Hf O O Hf Hf Hf O Hf O O O O O Hf O O Hf Hf O Hf O O O O Hf Hf O O Hf Hf O In O O O In In O O O O O O O In Ta O Ta In O O In", "tags": "0001001101111000001110110011010100000101011001001011111111001111100000001122122121212221211112212222221121111222212211221121211222112111121211121111111111111111111111", "positions_angstrom": [[3.497, 2.172, 6.128], [4.709, 10.22, 8.455], [0.591, 2.062, 8.49], [7.423, 2.545, 8.904], [2.102, 1.363, 6.138], [1.678, 7.81, 5.03], [0.571, 2.016, 10.122], [5.196, 5.052, 12.81], [9.574, 1.588, 8.146], [3.272, 0.718, 13.435], [7.193, 3.997, 9.453], [9.557, 5.206, 11.065], [6.69, 6.44, 11.136], [1.025, 2.388, 5.473], [9.637, 4.157, 6.221], [4.038, 8.484, 5.682], [7.383, 0.137, 8.097], [5.687, 0.768, 6.288], [2.239, 5.329, 13.272], [5.474, 5.396, 11.241], [9.701, 6.659, 10.442], [10.448, 8.305, 8.763], [4.766, 1.014, 9.497], [8.66, 4.392, 10.008], [1.365, 6.654, 7.411], [8.922, 6.267, 7.842], [7.762, 8.036, 9.357], [2.416, 7.846, 9.675], [2.509, 8.99, 5.788], [6.654, 0.416, 13.864], [2.26, 10.498, 5.263], [3.566, 1.13, 10.636], [4.19, 7.248, 8.059], [8.236, 1.189, 8.965], [9.948, 6.637, 5.495], [6.011, 10.142, 7.429], [7.526, 5.428, 5.801], [3.982, 7.38, 9.646], [5.747, 3.474, 6.203], [4.911, 2.429, 12.482], [4.978, 2.168, 6.742], [6.078, 4.028, 10.625], [1.428, 5.131, 16.197], [4.911, 2.234, 8.386], [9.001, 5.64, 6.35], [7.301, 8.874, 11.816], [5.216, 6.1, 6.163], [1.629, 1.094, 7.687], [5.258, 3.602, 13.536], [0.963, 3.523, 7.85], [3.474, 1.733, 12.157], [9.184, 7.326, 9.05], [10.04, 1.458, 11.258], [3.483, 0.282, 15.017], [6.746, 7.987, 10.641], [4.169, 5.963, 10.46], [4.51, 6.357, 16.048], [4.354, 3.573, 14.836], [6.573, 4.87, 8.256], [2.074, 9.091, 7.341], [8.803, 5.185, 12.522], [8.811, 0.647, 10.431], [9.034, 2.442, 12.118], [3.78, 9.206, 15.066], [1.411, 4.123, 12.666], [6.244, 4.941, 6.649], [4.938, 7.596, 6.691], [1.471, 7.997, 8.336], [6.199, 8.6, 6.963], [1.042, 6.544, 5.812], [1.518, 5.007, 5.528], [0.704, 3.779, 6.248], [10.051, 8.8, 19.503], [5.002, 4.746, 19.969], [6.682, 6.16, 21.788], [10.182, 3.637, 21.598], [6.739, 3.582, 19.409], [8.432, 5.044, 22.08], [8.428, 8.923, 23.534], [8.427, 10.114, 19.903], [6.682, 3.635, 21.596], [10.562, 7.034, 18.887], [3.182, 6.159, 21.789], [3.109, 2.09, 17.897], [4.931, 5.045, 22.08], [1.43, -0.203, 22.066], [8.435, 6.484, 23.6], [10.362, 2.115, 17.548], [10.181, 0.916, 21.78], [6.846, 5.019, 18.001], [8.236, 7.622, 19.532], [0.354, 3.501, 13.826], [8.498, 4.818, 19.97], [4.929, 8.924, 23.538], [4.932, 6.484, 23.603], [1.429, 4.727, 19.879], [6.679, 8.888, 21.584], [4.93, 3.67, 23.549], [10.182, 6.162, 21.778], [4.929, 1.229, 23.594], [10.182, 8.89, 21.582], [6.682, 7.634, 23.17], [6.974, 1.535, 15.345], [4.865, 10.133, 19.925], [3.182, 8.885, 21.584], [8.54, 6.152, 18.209], [10.206, 3.374, 19.499], [3.265, 10.103, 17.923], [10.162, 10.088, 17.938], [1.43, 5.045, 22.079], [10.182, 7.632, 23.165], [1.432, 3.671, 23.551], [1.431, 1.228, 23.596], [6.589, -0.211, 18.158], [3.182, 7.634, 23.171], [3.181, 0.911, 21.778], [9.053, 1.977, 14.869], [4.877, 0.936, 18.026], [10.182, 2.378, 23.178], [6.681, 2.377, 23.176], [8.849, 4.63, 15.279], [1.511, 0.808, 18.082], [8.43, 3.67, 23.552], [8.455, 2.306, 19.506], [3.18, 3.635, 21.595], [2.675, 7.39, 18.261], [1.42, 9.836, 19.836], [4.93, -0.205, 22.064], [1.427, 6.483, 23.6], [6.681, 0.912, 21.782], [8.405, 0.778, 18.168], [3.263, 3.396, 19.469], [8.431, 1.228, 23.598], [3.283, 8.807, 19.477], [6.374, 7.741, 17.549], [4.903, 7.564, 19.69], [10.049, 4.706, 17.943], [1.43, 8.923, 23.536], [1.508, 5.834, 18.102], [8.431, -0.202, 22.065], [5.097, 2.323, 19.46], [9.113, 7.398, 16.706], [6.532, 8.733, 19.414], [3.181, 2.377, 23.174], [3.291, 4.763, 18.053], [4.947, 6.104, 18.118], [7.158, 8.114, 14.627], [2.328, 2.862, 12.222], [6.853, 2.137, 17.395], [7.108, 0.345, 11.94], [10.471, 3.649, 16.089], [4.793, 0.956, 15.867], [8.087, -0.031, 16.205], [1.947, 0.685, 15.674], [10.025, 9.255, 14.504], [6.829, 3.235, 14.001], [5.173, 8.318, 10.258], [0.342, 0.56, 12.297], [5.386, 8.14, 15.654], [8.757, 3.714, 13.677], [6.11, 0.915, 10.344], [8.608, 8.746, 15.536], [3.161, 5.235, 15.062], [1.354, 2.129, 19.663], [0.509, 4.564, 11.384], [0.283, 0.671, 14.298]]}, "run_times": ["melt and quench of 2 cells with the learned potential PET-MAD, 64 runs (166 atoms): 2,047 to 6,101 s each on 4 vCPUs (AMD EPYC, Intel Xeon).", "r²SCAN relaxation, 128 runs (166 atoms): 127 to 1,337 s each on 16 vCPUs (AMD EPYC, Intel Xeon).", "HSE06 single point, 4 runs (166 atoms): 655 to 1,292 s each on 16 vCPUs (AMD EPYC, Intel Xeon)."]}